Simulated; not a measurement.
{"material": "amorphous SiO₂/largely crystalline HfO₂ with an oxide layer of 75% Sn and 25% Al", "family": "dipole layers between amorphous silica and largely crystalline hafnia", "design": {"dopant": "Sn", "codopant": "Al", "share": 25}, "added_cations_1e14_per_cm2": {"Al": 1.81, "Sn": 5.44}, "method": "Learned potentials made this structure. NEP89 quenched the two films, and PET-MAD relaxed them, and then, with every mass set to 25 u, melted the middle of the stack at 5000 K, held it at 3200 K for 4.5 ps, cooled it to 1400 K in 9 ps and then to 100 K, and relaxed it. r²SCAN at 500 eV (PAW, Γ point, dipole correction) then relaxed it for up to 12 steps, towards 0.12 eV/Å. Atoms tagged 0 stayed where the potentials put them, and those tagged 2 moved as one body. The undoped stacks' and crystalline oxides' values were calculated beforehand in the DFT code, with the same PAW files. A threshold shift is the vacuum step of a blank, which is the same stack with a layer of HfO₂, less this stack's.", "check_against_measurements": "This method missed its check: for six elements, differences between mean shifts were 0.32 V off, where 0.25 was allowed and predicting no change gives 0.44. That supports a large change's direction, and not its size. The other quantities are unchecked. Measured with Al alone, in other stacks: +40 mV for each 10¹⁴/cm² (Suarez-Segovia et al., IEEE Electron Device Letters), and +0.12 V for 0.56 nm of its oxide (Zheng et al., IEEE Transactions on Electron Devices, 2022). No measured shift was compared for Sn.", "limits": "There is no silicon channel, gate metal or fixed charge, and the layer was put at the interface by hand. The potentials have no explicit long-range electrostatics. PET-MAD's energies favour large dipoles more than r²SCAN's do, so it probably exaggerates differences between layers. The slab's free faces can set its gap. The melt's height is fixed by an assumed volume for each oxide, which the added thickness mostly repeats.", "note": "This is one small glass. Its step scatters from glass to glass by 0.6 to 1.2 V, depending on the layer, so only the mean of many is a prediction. A state's shares are as the DFT code divides it among the atoms, and another division would give other shares.", "zero_of_the_shifts": "The blank only adds HfO₂ to HfO₂, which should shift nothing, yet its vacuum step lies 0.26 ± 0.05 V from that of the stack with no layer, for an unknown cause. So the zero of these shifts is unsure by about that much, and those from the blank were mostly more negative than the measured ones.", "threshold_shift_of_all_cells_V": {"mean": 0.015, "standard_error": 0.067, "cells": 117, "mean_from_the_stack_with_no_layer": 0.282}, "r2SCAN": {"vacuum_step_hafnia_less_silica_eV": -0.975, "slab_gap_eV": 1.29, "highest_filled_state_shares": {"O": 0.96, "Si": 0.01, "Hf": 0.01, "Al": 0.0, "Sn": 0.02}, "lowest_empty_state_shares": {"O": 0.49, "Si": 0.05, "Hf": 0.0, "Al": 0.0, "Sn": 0.46}, "threshold_shift_V": -0.32, "largest_force_left_eV_per_angstrom": 0.914, "dopants": {"Al": {"effective_coordination_number": 4.21, "oxygen_bond_angstrom": 1.778, "share_of_its_oxygens_on_Si": 0.38, "share_of_its_oxygens_on_Hf": 0.62}, "Sn": {"effective_coordination_number": 4.41, "oxygen_bond_angstrom": 2.005, "share_of_its_oxygens_on_Si": 0.46, "share_of_its_oxygens_on_Hf": 0.58}}, "Si_O_Si_bridges": 40, "oxygens_on_one_Si": 16, "O_O_bonds": 0}, "structure_from_the_learned_potentials": {"cell_angstrom": [10.5, 10.5, 29.0], "elements": "O O Si O O O O Si O O O Si O O O Si O Si Si O O O O O O O Si O Si Si O O O Si O O Si O Si O Si O O O O Si O O Si O Si O O O O Si O O Si O O Si Si O O Si Si O Si Si O O O O Hf O O O O O O O O O Hf Hf O Hf Hf O O Hf O Hf O O O Hf O Hf Hf O O O O O O Hf Hf O O O Hf Hf O O Hf O Hf O O Hf O O O Hf O O O O Hf Hf O Hf O O O Hf O O O O Hf Hf O Al Al Sn O Sn O O O O O Sn O O Sn O Sn O O Sn O O O", "tags": "10001001100001100100101100100110101011111001100111110011100001001111001122121112221222121112211211212121222122111212121122221221111222112111212111111111111111111111111", "positions_angstrom": [[6.415, 8.986, 9.866], [10.329, 9.98, 5.412], [3.38, 1.358, 6.115], [6.757, 5.049, 8.308], [0.674, 9.494, 9.952], [6.169, 8.656, 5.611], [4.841, 9.188, 7.794], [3.548, 8.867, 11.756], [5.036, 5.866, 10.199], [3.032, 5.545, 5.186], [8.821, 7.913, 5.488], [7.364, 7.682, 6.155], [7.902, 3.769, 6.34], [8.202, 7.036, 10.226], [3.145, 1.907, 10.295], [0.332, 0.782, 6.23], [10.494, 8.426, 7.52], [4.223, 2.049, 9.109], [10.331, 9.633, 8.609], [9.469, 2.91, 8.336], [9.43, 4.215, 10.907], [4.723, 3.605, 8.936], [6.84, 4.101, 10.749], [5.37, 0.897, 9.334], [10.488, 4.592, 6.631], [1.016, 7.548, 5.221], [10.231, 3.572, 9.666], [3.54, 8.05, 5.849], [9.413, 3.357, 6.775], [9.841, 7.957, 13.629], [2.095, 3.023, 12.386], [0.295, 0.471, 7.833], [0.552, 2.337, 10.302], [10.304, 8.426, 5.89], [4.323, 7.524, 12.044], [1.853, 0.997, 5.794], [0.831, 9.554, 11.562], [0.687, 7.791, 14.513], [2.839, 4.141, 13.295], [8.594, 8.496, 14.675], [1.824, 1.95, 11.226], [9.912, 2.078, 5.908], [6.963, 6.157, 5.851], [10.18, 1.78, 19.453], [0.804, 4.675, 9.094], [3.625, 4.202, 5.953], [1.872, 6.428, 7.352], [1.985, 8.473, 11.836], [7.757, 8.262, 9.301], [3.887, 9.462, 10.283], [5.858, 4.606, 9.586], [9.629, 2.946, 16.256], [3.558, 1.579, 7.722], [3.666, 2.724, 5.263], [3.847, 9.919, 12.945], [5.134, 9.769, 9.299], [3.796, 3.323, 14.381], [4.324, 0.111, 5.648], [2.386, 6.914, 5.868], [5.187, 4.408, 6.32], [7.48, 7.823, 7.754], [4.938, 6.078, 11.821], [4.714, 9.126, 6.192], [2.556, 3.998, 7.176], [10.08, 9.153, 12.51], [9.966, 1.519, 15.417], [7.081, 7.876, 15.035], [2.987, 3.639, 16.63], [6.7, 4.818, 6.697], [1.29, 4.928, 7.588], [6.366, 6.065, 12.553], [8.8, 9.524, 9.132], [6.449, 5.737, 23.749], [1.199, 8.491, 21.989], [3.013, 3.266, 18.624], [1.191, 5.763, 21.797], [1.036, 1.539, 14.991], [3.006, 9.828, 20.108], [4.655, 4.746, 18.182], [4.703, 8.493, 21.977], [4.702, 0.518, 21.792], [6.45, 0.487, 23.745], [8.997, 1.498, 14.148], [2.947, 5.738, 23.743], [9.952, 9.611, 22.286], [8.198, 1.774, 23.382], [2.999, 4.653, 20.164], [8.198, 7.023, 23.379], [1.344, 0.584, 19.556], [2.046, 1.495, 17.766], [8.258, 4.182, 13.526], [4.699, 1.776, 23.376], [4.698, 3.242, 21.986], [4.694, 0.736, 19.706], [6.502, 4.663, 20.083], [9.949, 8.176, 23.814], [3.595, 6.25, 15.513], [8.172, 0.883, 19.678], [6.447, 8.178, 23.801], [4.771, 6.118, 19.647], [4.699, 7.028, 23.37], [4.741, 2.191, 18.216], [6.447, 2.928, 23.81], [10.085, 5.598, 15.853], [1.195, 3.239, 21.986], [9.946, 5.734, 23.749], [8.205, 8.488, 21.988], [2.76, 1.822, 15.816], [9.944, 4.358, 22.279], [9.946, 2.926, 23.806], [6.683, 7.166, 19.709], [9.819, 4.552, 20.142], [8.35, 6.0, 19.657], [2.946, 4.359, 22.279], [9.817, 9.871, 20.143], [2.952, 8.177, 23.8], [3.025, 8.498, 18.123], [9.952, 0.485, 23.758], [8.41, 4.748, 15.478], [2.951, 7.133, 19.797], [2.946, 2.927, 23.806], [2.952, 9.61, 22.275], [8.205, 0.512, 21.801], [4.7, 5.763, 21.793], [1.687, 4.963, 14.046], [1.197, 1.774, 23.378], [2.954, 0.486, 23.743], [6.406, 1.904, 20.028], [4.28, 0.686, 15.489], [6.427, 9.851, 20.187], [6.364, 3.386, 18.461], [6.449, 4.359, 22.28], [8.196, 3.234, 21.986], [1.196, 7.025, 23.378], [2.932, 1.866, 20.104], [8.089, 2.437, 18.337], [8.196, 5.762, 21.797], [1.337, 5.905, 19.538], [4.821, 7.412, 18.083], [1.129, 9.37, 18.4], [1.194, 0.516, 21.797], [1.685, 6.781, 17.623], [6.456, 9.611, 22.275], [6.375, 8.76, 18.422], [9.269, 6.636, 12.934], [8.51, 9.545, 16.694], [10.14, 8.609, 18.935], [9.826, 3.418, 18.276], [10.148, 7.066, 19.784], [8.302, 2.389, 12.464], [3.878, 4.997, 12.405], [9.7, 0.22, 16.334], [6.381, 3.881, 16.31], [8.828, 8.223, 17.873], [1.15, 4.213, 18.382], [1.476, 6.279, 15.559], [7.642, 10.415, 18.05], [6.862, 8.824, 16.37], [4.273, 9.372, 14.776], [1.38, 0.547, 11.894], [8.096, 5.587, 11.694], [4.689, 9.89, 18.195], [7.164, 6.32, 15.378], [4.59, 4.63, 15.88], [5.838, 8.357, 14.15], [8.346, 4.94, 17.952], [3.023, 8.771, 16.147]]}, "structure_after_r2SCAN": {"cell_angstrom": [10.5, 10.5, 29.0], "elements": "O O Si O O O O Si O O O Si O O O Si O Si Si O O O O O O O Si O Si Si O O O Si O O Si O Si O Si O O O O Si O O Si O Si O O O O Si O O Si O O Si Si O O Si Si O Si Si O O O O Hf O O O O O O O O O Hf Hf O Hf Hf O O Hf O Hf O O O Hf O Hf Hf O O O O O O Hf Hf O O O Hf Hf O O Hf O Hf O O Hf O O O Hf O O O O Hf Hf O Hf O O O Hf O O O O Hf Hf O Al Al Sn O Sn O O O O O Sn O O Sn O Sn O O Sn O O O", "tags": "10001001100001100100101100100110101011111001100111110011100001001111001122121112221222121112211211212121222122111212121122221221111222112111212111111111111111111111111", "positions_angstrom": [[6.384, 9.048, 9.865], [10.329, 9.98, 5.412], [3.38, 1.358, 6.115], [6.757, 5.049, 8.308], [0.671, 9.546, 9.95], [6.169, 8.656, 5.611], [4.841, 9.188, 7.794], [3.53, 9.026, 11.648], [5.287, 5.868, 10.145], [3.032, 5.545, 5.186], [8.821, 7.913, 5.488], [7.364, 7.682, 6.155], [7.902, 3.769, 6.34], [8.26, 7.179, 10.184], [3.116, 2.026, 10.267], [0.332, 0.782, 6.23], [10.494, 8.426, 7.52], [4.206, 2.062, 9.097], [10.331, 9.633, 8.609], [9.469, 2.91, 8.336], [9.314, 4.285, 10.783], [4.723, 3.605, 8.936], [6.752, 3.759, 10.834], [5.384, 0.947, 9.328], [10.488, 4.592, 6.631], [1.016, 7.548, 5.221], [10.239, 3.584, 9.61], [3.54, 8.05, 5.849], [9.413, 3.357, 6.775], [9.92, 8.409, 13.652], [1.932, 3.312, 12.209], [0.295, 0.471, 7.833], [0.459, 2.344, 10.308], [10.304, 8.426, 5.89], [4.365, 7.692, 11.777], [1.853, 0.997, 5.794], [0.875, 9.731, 11.536], [0.763, 8.273, 14.492], [2.744, 4.42, 13.088], [8.601, 8.897, 14.568], [1.804, 2.098, 11.192], [9.912, 2.078, 5.908], [6.963, 6.157, 5.851], [10.246, 2.08, 19.154], [0.805, 4.692, 9.106], [3.625, 4.202, 5.953], [1.872, 6.428, 7.352], [1.982, 8.61, 11.855], [7.723, 8.385, 9.243], [3.78, 9.584, 10.144], [5.912, 4.504, 9.577], [9.511, 3.339, 15.738], [3.558, 1.579, 7.722], [3.666, 2.724, 5.263], [3.907, 10.12, 12.748], [5.103, 9.826, 9.262], [3.76, 3.577, 14.074], [4.324, 0.111, 5.648], [2.386, 6.914, 5.868], [5.187, 4.408, 6.32], [7.48, 7.823, 7.754], [4.893, 6.216, 11.678], [4.714, 9.126, 6.192], [2.556, 3.998, 7.176], [10.069, 9.51, 12.45], [9.851, 1.991, 14.839], [7.067, 8.256, 14.827], [3.014, 3.948, 16.317], [6.7, 4.818, 6.697], [1.29, 4.928, 7.588], [6.267, 6.142, 12.521], [8.78, 9.612, 9.091], [6.534, 6.028, 23.426], [1.284, 8.782, 21.665], [3.061, 3.556, 18.306], [1.276, 6.054, 21.474], [0.935, 1.963, 14.546], [3.072, 10.118, 19.764], [4.73, 5.041, 17.849], [4.788, 8.784, 21.653], [4.786, 0.809, 21.468], [6.534, 0.778, 23.421], [8.97, 1.95, 13.368], [3.032, 6.03, 23.42], [10.037, 9.902, 21.963], [8.282, 2.065, 23.058], [3.079, 4.946, 19.826], [8.283, 7.314, 23.055], [1.398, 0.861, 19.243], [2.006, 1.833, 17.414], [8.307, 4.695, 13.316], [4.784, 2.067, 23.052], [4.783, 3.533, 21.663], [4.761, 1.046, 19.394], [6.59, 4.964, 19.737], [10.034, 8.467, 23.49], [3.754, 6.53, 15.119], [8.257, 1.199, 19.379], [6.532, 8.469, 23.477], [4.845, 6.401, 19.341], [4.784, 7.319, 23.047], [4.783, 2.488, 17.894], [6.532, 3.219, 23.487], [10.239, 6.016, 15.652], [1.28, 3.53, 21.662], [10.031, 6.025, 23.426], [8.29, 8.779, 21.665], [2.662, 2.16, 15.472], [10.029, 4.649, 21.955], [10.03, 3.217, 23.483], [6.791, 7.476, 19.399], [9.881, 4.843, 19.814], [8.41, 6.299, 19.388], [3.03, 4.65, 21.955], [9.886, 10.156, 19.792], [3.037, 8.468, 23.476], [3.12, 8.806, 17.912], [10.037, 0.776, 23.434], [8.537, 5.232, 15.462], [3.03, 7.432, 19.543], [3.031, 3.218, 23.482], [3.037, 9.901, 21.952], [8.289, 0.803, 21.477], [4.785, 6.054, 21.47], [1.66, 5.335, 13.817], [1.282, 2.065, 23.054], [3.038, 0.777, 23.419], [6.484, 2.218, 19.678], [4.186, 1.006, 15.221], [6.517, 10.175, 19.869], [6.416, 3.662, 18.138], [6.534, 4.65, 21.957], [8.28, 3.526, 21.663], [1.281, 7.316, 23.054], [2.98, 2.143, 19.753], [8.191, 2.763, 17.998], [8.281, 6.053, 21.474], [1.415, 6.216, 19.25], [4.907, 7.718, 17.825], [1.19, 9.674, 18.046], [1.279, 0.807, 21.474], [1.847, 7.067, 17.369], [6.54, 9.902, 21.952], [6.456, 9.081, 18.154], [9.416, 7.048, 12.961], [8.484, 9.943, 16.317], [10.184, 8.92, 18.544], [9.907, 3.72, 18.014], [10.194, 7.37, 19.382], [8.255, 3.158, 12.072], [3.75, 5.179, 12.078], [9.42, 0.685, 15.621], [6.445, 4.169, 15.992], [8.896, 8.608, 17.434], [1.196, 4.528, 18.049], [1.663, 6.685, 15.338], [7.734, 10.76, 17.742], [6.754, 9.252, 16.084], [4.368, 9.676, 14.601], [1.491, 0.684, 11.869], [8.105, 6.191, 11.858], [4.768, 10.2, 17.893], [7.202, 6.716, 15.172], [4.647, 4.894, 15.606], [5.932, 8.721, 13.806], [8.438, 5.27, 17.602], [3.111, 8.951, 15.88]]}, "run_times": ["melt and quench of 2 cells with the learned potential PET-MAD, 64 runs (167 atoms): 3,048 to 6,376 s each on 4 vCPUs (AMD EPYC, Intel Xeon).", "r²SCAN relaxation, 128 runs (167 atoms): 121 to 1,069 s each on 16 vCPUs (AMD EPYC, Intel Xeon).", "HSE06 single point, 2 runs (167 atoms): 649 to 962 s each on 16 vCPUs (Intel Xeon)."]}